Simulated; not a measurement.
{"formula": "Sc3AgC", "space_group": "Pm-3m", "property": "electric field gradients and quadrupole couplings", "method": {"name": "r²SCAN", "program": "dft", "known_error": "In our tests on 74 crystals, none a known magnet or with a U, 83 quadrupole couplings lay typically 10% from the measured ones, but small ones can be far off, and in four salts with nearly degenerate d orbitals Fe's Mössbauer splittings were mostly 1.6 to 3 times too large."}, "notes": ["The gradients are for atoms at rest. Vzz is the tensor's principal value of largest size. A coupling is the size of eQVzz/h, for the isotope's tabulated quadrupole moment Q (Stone, IAEA, INDC(NDS)-0833, 2021).", "The gradients are those of the magnetic state, whose order, uneven filling of the orbitals or slight distortion can give a site a gradient or an asymmetry that the structure's symmetry forbids. Where it makes a site's atoms differ, the largest is given. An NQR line leaves out the hyperfine field of that order, which would split it."], "caution": "The crystal's structure or ground state is in some doubt; see the notes after the results.", "values": {"sites": {"Sc": {"Vzz_1e21_V_per_m2": -11.0, "asymmetry": 0.0, "Vzz_axis": "along ⟨100⟩ (towards a neighbouring C)", "isotope": "45Sc", "quadrupole_coupling_size_MHz": 58.3, "highest_NQR_line_MHz": 12.5}, "Ag": {"Vzz_1e21_V_per_m2": 0.0}, "C": {"Vzz_1e21_V_per_m2": 0.0}}}, "structure": {"cell": {"a": 4.513}, "sites": [["Sc", "3c", 0, 0.5, 0.5], ["Ag", "1a", 0, 0, 0], ["C", "1b", 0.5, 0.5, 0.5]], "relaxed_in": "r²SCAN", "starting_structure": "a calculated one from the Open Quantum Materials Database"}, "ground_state": {"method": "r²SCAN", "program": "dft", "energy_above_hull_meV_per_atom": 19, "magnetic_order": "ferromagnetic"}, "notes_on_the_results": {"notes": ["Among the atoms of Sc, Vzz lies along 3 different directions.", "The remaining notes are on the crystal's structure and ground state.", "The crystal lies 19 meV per atom above another structure of this formula, one from OQMD in space group I4/mcm.", "DFT often gives a metal weak moments that the real one lacks, so this one's may not be real."]}, "run_times": {"this_property": ["r²SCAN single point with electric field gradients, 2 runs (5 atoms, spin-polarised): 26 s (2,048 k-points) and 57 s (4,394 k-points) on 4 vCPUs (Intel Xeon)."]}}